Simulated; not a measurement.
{"subject": "a clean grain boundary", "material": "Ti (hcp)", "boundary": "(20-23)[1-210] symmetric tilt boundary", "method": "Plane-wave PAW DFT in our DFT code, at 0 K, without vibrations or spin–orbit coupling. The cell is a periodic bicrystal of 52 atoms, with two equivalent boundaries about 13 Å apart. r²SCAN relaxed its atoms (to 0.01 eV/Å, from a shaken start in place of the program's test for saddles) and its third vector, with the other two held at r²SCAN's bulk lattice. The boundary's energy is the bicrystal's excess over the perfect crystal, on the same k-points in the plane. The work of separation is the energy to part one boundary into two faces in the same repeat, so it has no plastic work and no larger reconstruction. The faces are as the cut leaves them, and may keep part of the boundary. r²SCAN relaxed the faces on a coarser mesh, and their energy is on the bicrystal's. The values in PBEsol and RPBE are single points on r²SCAN's structures, scaled evenly to each method's own bulk volume. The bicrystal's mesh has 90 k-points, a Gaussian smearing of 0.15 eV is extrapolated to none, and the smooth cutoff's middle is 450 eV in r²SCAN, 450 eV in PBEsol and 450 eV in RPBE. The search for lower electronic states was on for these energies.", "search": "Potentials only proposed the structures. 1,282 trials, many with annealing, varied the grains' slide and the boundary's number of atoms, in repeats of up to 2 coincidence cells. Most ran on the learned potential NEP89, and the learned potential PET-MAD ranked the best. The first two searches, which were independent, ended on the same energy. r²SCAN relaxed 3 candidates, and this is the lowest that ended soundly, or the simplest within 0.003 J/m² plus 0.7% of it. The cut is the weakest that the potential found among 32 flat and wavy ones, with the two weakest compared in r²SCAN.", "lab_check": "This sort missed its lab check, of clean boundaries in metals. The median of three of our higher-energy boundaries stood for a polycrystal. The energies were measured hot, and ours are at 0 K. Works of separation are unchecked.", "our_tests": "These are of samples from all our crystals. Of 62 boundaries searched again, about three times as long and from other seeds, 4 fell by 3 to 5% in energy and no other by over 1%. In 30, grains 1.7 times as thick changed the energy by 1.3% on average (at most 6.5%), and the excess volume by 0.03 Å (10% of its mean). Relaxing 13 again, with no symmetry and the program's own tolerances and test for saddles, left 12 within 0.5%, while one grain of the other transformed. On six, VASP's r²SCAN was within 3% of our DFT code's in the work of separation, and in the energy within 4%, or 0.003 J/m² for a twin of 0.02.", "doubts": ["In our r²SCAN single points the ω phase lies about 15 meV an atom below hcp, so an ω-like core would be favoured."], "geometry": {"relation": "The upper grain is the lower one turned by 180° about the boundary's normal.", "disorientation_deg": 79, "lower_grain's_directions": {"x": "[1-210]", "y": "[30-3-4]"}, "r²SCAN_lattice_constants_A": [2.936, 2.936, 4.638], "in_series": ["symmetric tilt about [1-210], at 101° (the tilt angle, which is 0° on (0001))", "twins by 180° about the boundary's normal"]}, "boundary_energy_J_m2": {"r²SCAN": 0.677, "PBEsol": 0.635, "RPBE": 0.626}, "work_of_separation_J_m2": {"r²SCAN": 3.26, "PBEsol": 3.7, "RPBE": 2.97}, "agreement": "The methods agree on the sign of the boundary's energy, and span 8% of r²SCAN's value. The methods agree on the sign of the work of separation, and span 22% of r²SCAN's value.", "r²SCAN_plain_faces": {"about": "r²SCAN relaxed the perfect crystal's slab, 14 Å thick or more and in its smallest repeat, at the flat cut on this plane that the potential found weakest. Where the grains' planes differ, it's the mean of their two slabs. The work to those faces is the work of that cleaving less the boundary's energy.", "work_of_cleaving_the_perfect_crystal_J_m2": 3.95, "work_of_separation_to_those_faces_J_m2": 3.28}, "r²SCAN_form": {"about": "A bond joins atoms within 3.52 Å. An atom is disturbed if its nearest shells, of twelve or more atoms, lie, as a root mean square, over a tenth of the shortest bond from their places in either grain. A hole's radius is the distance from its middle to the nearest nucleus. Counts are for one boundary.", "excess_volume_A3_per_A2": 0.05, "repeat_in_coincidence_cells": 1, "repeat's_area_A2": 35.3, "the_boundary's_plane_is": "no mirror or glide plane", "disturbed_atoms_per_nm2": 25.5, "net_bonds_missing_per_nm2": 0.0, "bonds_cut_in_separation_per_nm2": 48.2, "shortest_distances_A": {"bicrystal": {"Ti–Ti": 2.51}, "bulk": {"Ti–Ti": 2.87}}, "roomiest_hole's_radius_A": {"bicrystal": 2.07, "bulk": 2.05}}, "r²SCAN_sites": {"about": "The 12 most disturbed of the boundary's unlike sites, and then the bulk's.", "columns": ["element", "height_over_the_boundary_A", "in_each_repeat", "bonds", "shortest_bond_A", "mean_bond_A", "voronoi_volume_A3", "moment_muB"], "rows": [["Ti", -1.32, 1, 11, 2.54, 2.81, 16.0, -0.04], ["Ti", -1.28, 1, 13, 2.7, 3.02, 18.5, 0.08], ["Ti", 0.65, 1, 11, 2.51, 2.8, 15.9, 0.02], ["Ti", 2.3, 1, 11, 2.75, 2.84, 16.7, 0.02], ["Ti", 0.91, 1, 13, 2.76, 3.03, 18.9, -0.52], ["Ti", 2.13, 1, 13, 2.8, 2.99, 18.3, 0.07], ["Ti", 1.07, 1, 12, 2.71, 2.91, 17.3, 0.09], ["Ti", 0.14, 1, 12, 2.75, 2.92, 17.4, 0.04], ["Ti", -0.96, 1, 12, 2.77, 2.87, 16.7, 0.01], ["Ti", -1.57, 1, 12, 2.7, 2.96, 18.2, 0.08], ["Ti", -3.75, 1, 12, 2.54, 2.95, 17.6, -0.01], ["Ti", -2.71, 1, 12, 2.87, 2.9, 17.3, -0.06], ["Ti", "bulk", null, 12, 2.87, 2.9, 17.3, 0.0]]}, "r²SCAN_other_forms": [{"repeat_in_coincidence_cells": 1, "boundary_energy_J_m2": 0.756, "excess_volume_A3_per_A2": 0.03}, {"repeat_in_coincidence_cells": 1, "boundary_energy_J_m2": 0.771, "excess_volume_A3_per_A2": 0.03}], "r²SCAN_structure": {"about": "The relaxed bicrystal, in Cartesian Å. One boundary lies at z = 12.82, and the other at about 0.", "cell": [[2.936, 0.0, 0.0], [-1.468, 12.01, 0.0], [0.0, 0.0, 25.635]], "atoms": ["Ti 0.73 10.09 0.14", "Ti 0.73 6.23 0.65", "Ti 2.20 1.04 0.91", "Ti 2.20 3.80 1.07", "Ti -0.73 8.17 2.13", "Ti -0.73 10.96 2.30", "Ti 0.73 5.66 3.09", "Ti 0.73 2.65 3.15", "Ti 2.20 0.44 4.16", "Ti 0.73 9.59 4.28", "Ti -0.73 7.23 5.01", "Ti 2.20 4.34 5.12", "Ti 0.73 2.05 6.01", "Ti -0.73 11.17 6.27", "Ti 0.73 8.87 7.01", "Ti 0.73 5.97 7.09", "Ti 2.20 3.60 7.94", "Ti 2.20 0.75 8.19", "Ti -0.73 7.67 9.06", "Ti -0.73 10.50 9.13", "Ti 0.73 5.25 9.75", "Ti 0.73 2.30 10.11", "Ti 2.20 0.08 11.25", "Ti -0.73 6.94 11.50", "Ti 0.73 9.40 11.54", "Ti 2.20 4.05 11.86", "Ti 0.73 1.92 12.96", "Ti 0.73 5.77 13.46", "Ti -0.73 10.97 13.73", "Ti -0.73 8.21 13.89", "Ti 2.20 3.84 14.95", "Ti 2.20 1.05 15.11", "Ti 0.73 6.35 15.91", "Ti 0.73 9.36 15.97", "Ti -0.73 11.57 16.98", "Ti 0.73 2.42 17.10", "Ti 2.20 4.78 17.83", "Ti -0.73 7.67 17.93", "Ti 0.73 9.96 18.83", "Ti 2.20 0.84 19.09", "Ti 0.73 3.14 19.83", "Ti 0.73 6.04 19.90", "Ti -0.73 8.41 20.76", "Ti -0.73 11.26 21.01", "Ti 2.20 4.34 21.88", "Ti 2.20 1.51 21.95", "Ti 0.73 6.76 22.56", "Ti 0.73 9.71 22.92", "Ti -0.73 11.93 24.07", "Ti 2.20 5.07 24.31", "Ti 0.73 2.61 24.35", "Ti -0.73 7.96 24.68"]}, "notes_on_the_results": {"doubts": ["In r²SCAN the bicrystal is spin-polarised.", "In r²SCAN, PBEsol and RPBE the cleaved cell is spin-polarised."]}, "run_times": ["search for the boundary's low forms, on the learned potential NEP89 (in LAMMPS) and the learned potential PET-MAD, 2 runs: 276 to 374 s each on 16 vCPUs (AMD EPYC).", "r²SCAN relaxation of the bulk, in our DFT code (2 atoms): 21 s on 16 vCPUs (AMD EPYC).", "r²SCAN relaxation of one form of the boundary, with single points of it and of the perfect crystal, in our DFT code, 3 runs (52 to 58 atoms): 279 to 459 s each on 16 vCPUs (Intel Xeon 6975P-C, Intel Xeon Platinum 8259CL).", "r²SCAN single points of the bicrystal and the perfect crystal, in our DFT code (52 atoms): 3,765 s on 16 vCPUs (Intel Xeon).", "search for the weakest cut, on the learned potential PET-MAD (52 atoms): 43 s on 16 vCPUs (AMD EPYC).", "r²SCAN relaxation and single point of the cleaved cell, in our DFT code, 2 runs (52 atoms): 11,231 to 15,339 s each on 16 vCPUs (Intel Xeon).", "PBEsol relaxation of the bulk, in our DFT code (2 atoms): 16 s on 16 vCPUs (AMD EPYC).", "PBEsol single points of the bicrystal and the perfect crystal, in our DFT code (26 atoms): 36 s on one H100.", "PBEsol single point of the cleaved cell, in our DFT code (52 atoms): 68 s on one H100.", "RPBE relaxation of the bulk, in our DFT code (2 atoms): 20 s on 16 vCPUs (AMD EPYC).", "RPBE single points of the bicrystal and the perfect crystal, in our DFT code (26 atoms): 40 s on one H100.", "RPBE single point of the cleaved cell, in our DFT code (52 atoms): 94 s on one H100.", "r²SCAN single points of the bicrystal and the perfect crystal, in our DFT code, 2 runs (54 to 58 atoms): 116 to 117 s each on one H100.", "search for the perfect crystal's weakest flat cut, on the learned potential PET-MAD (30 atoms): 41 s on 8 vCPUs (AMD EPYC).", "r²SCAN relaxation and single point of the cleaved cell, in our DFT code (30 atoms): 184 s on one H100."]}